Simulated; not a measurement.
{"formula": "OsGe2", "space_group": "C2/m", "property": "relaxed structure and ground state", "method": {"name": "RPBE", "program": "dft", "in_general": "The crystal is relaxed with density functional theory in a plane-wave PAW code, using RPBE, a GGA functional, with spin. DFT starts from a learned potential's guess (PET-MAD or PET-OMat) where that lies near the starting structure, and from the starting structure too where the guess goes far. A few collinear magnetic orders are tried wherever a moment survives, and the relaxation keeps the starting symmetry unless such an order lowers it. All this is at 0 K, for perfectly ordered crystals, without zero-point energy, spin–orbit coupling, a Hubbard U or long-range dispersion forces."}, "structure": {"cell": {"a": 9.14, "b": 3.15, "c": 7.799, "beta": 119.18}, "sites": [["Os", "4i", 0.1539, 0, 0.2007], ["Ge", "4i", 0.1444, 0, 0.5327], ["Ge", "4i", 0.3991, 0, 0.1111]], "relaxed_in": "RPBE", "starting_structure": "a calculated one from the Materials Project", "before_relaxation": {"space_group": "C2/m", "cell": {"a": 9.001, "b": 3.114, "c": 7.716, "beta": 119.21}, "sites": [["Os", "4i", 0.1547, 0, 0.2014], ["Ge", "4i", 0.1439, 0, 0.532], ["Ge", "4i", 0.3987, 0, 0.1086]]}}, "values": {"volume_Å3_per_atom": 16.33, "density_g_per_cm3": 11.37, "formation_energy_eV_per_atom": -0.043, "band_gap_eV": 0.0, "magnetic_order": "none"}, "notes_on_the_results": {"notes": ["Relaxed OsGe₂: space group C2/m, 6 atoms in the primitive cell, 16.33 Å³ per atom, 11.37 g/cm³", "Neighbours: Os has 8 Ge at 2.54 to 2.73 Å and 3 Os (1 at 3.02 and 2 at 3.15 Å). Ge1 has 3 Ge (1 at 2.43 and 2 at 2.73 Å) and 3 Os (2 at 2.54 and 1 at 2.63 Å). Ge2 has 5 Os (2 at 2.61, 1 at 2.65 and 2 at 2.73 Å) and 5 Ge (2 at 2.88, 1 at 3.08 and 2 at 3.15 Å).", "Formation energy: −0.043 eV per atom, from hcp Os (space group P6_3/mmc) and Ge (space group Fd-3m).", "Magnetism: no moments. No lower state came from starting with parallel spins.", "Band gap (RPBE): none, as the valence and conduction bands overlap, by at least 0.13 eV. The density of states at the Fermi level, averaged over about 0.1 eV, is 0.13 per eV per atom."]}, "run_times": {"this_calculation": ["RPBE single point, 5 runs (6 atoms): from 8 s (108 k-points, spin-polarised) to 11 s (960 k-points) on 4 vCPUs (AMD EPYC), summing to 43 s.", "RPBE relaxation (6 atoms, 450 k-points, 7 steps): 14 s on 4 vCPUs (AMD EPYC).", "RPBE single point with band energies, 2 runs (6 atoms, 525 k-points): 6 s (bands at 614 k-points) and 16 s (bands at 2,257 k-points) on 16 vCPUs (AMD EPYC).", "RPBE single point with band energies, 2 runs (6 atoms, 525 k-points): 6 s (bands at 23 k-points) and 7 s (bands at 15 k-points) on 4 vCPUs (AMD EPYC).", "Together these used 11 vCPU-minutes."]}}